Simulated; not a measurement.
{"formula": "Pd4InGa3", "space_group": "R3", "property": "optical response and colour of a metal", "method": {"name": "r²SCAN", "program": "dft", "known_error": "In our tests on 21 metals, its reflectance near 633 nm missed the measured one by 4 percentage points in the median, but by 19 to 28 in copper, TiN and AuAl₂, and in an earlier test by 38 in VN."}, "notes": ["The spectrum is that of independent particles, without local fields or spin–orbit coupling. The free electrons' damping isn't calculated, but taken as 0.1 eV. The transitions between bands are smeared by 0.1 eV, and their lifetimes, which would smooth peaks and dips, are left out.", "A reflectance is a flat surface's at normal incidence, and the colour is that of its mirror reflection in daylight. They and ε are means over polarisations. The film is free-standing and has that mean ε, and the sunlight is AM1.5G. The sphere is far smaller than the wavelength, and a value for a range is a mean over photon energy.", "The lowest plasmon is taken as the first energy at which ε₁ rises through zero with an ε₂ under 2, or under 5 if that zero is sharp. The strongest peak of energy loss can lie far higher. Over 8 eV ε₁ often grazes zero, so the plasmon can be many eV wide, and another zero could have counted. Its energy hasn't been tested against measurement."], "structure": {"cell": {"a": 6.992, "c": 8.841}, "sites": [["Pd", "3a", 0, 0, 0], ["Pd", "9b", 0.0127, 0.7562, 0.4649], ["In", "3a", 0, 0, 0.6968], ["Ga", "9b", 0.1079, 0.3958, 0.9042]], "relaxed_in": "r²SCAN", "starting_structure": "a calculated one from the Open Quantum Materials Database"}, "values": {"unscreened_plasma_energy_of_free_electrons_eV": 4.7, "least_unscreened_plasma_energy_over_polarisations_eV": 4.61, "polarisation_of_plasmon_and_onset": "none, as they are those of the mean ε", "lowest_plasmon_eV": 13.2, "interband_onset_eV": null, "reflectance_percent": {"450 nm": 53, "550 nm": 61, "633 nm": 59, "650 nm": 58}, "permittivity_at_633_nm": {"ε1": 0.99, "ε2": 29}, "interband_ε2": {"0.5 eV": 44, "0.75 eV": 42, "1 eV": 23, "1.25 eV": 20, "1.5 eV": 21, "2 eV": 29, "3 eV": 14, "5 eV": 6.5}, "colour_CIELAB": {"L*": 82, "a*": -2, "b*": 6, "C*": 7}, "sunlight_absorbed_by_an_opaque_piece_percent": 41, "daylight_through_a_10_nm_film_percent": 19, "width_of_hyperbolic_range_eV": 0.0, "absorption_of_a_small_sphere_in_water_um2_per_um3": {"400 to 700 nm": 15, "700 to 1350 nm": 5.7}, "mean_interband_ε2_from_800_to_2500_nm": 30}, "ground_state": {"method": "r²SCAN", "program": "dft", "energy_above_hull_meV_per_atom": 24, "magnetic_order": "none"}, "notes_on_the_results": {"notes": ["The free electrons' plasma energy is 4.70 eV (4.7 across c and 4.6 along c). The mean ε₁ first rises through zero at 1.28 eV, but with an ε₂ of 21 that is too damped to count as a plasmon. The lowest zero that is sharp, or has little loss, is the plasmon at 13.20 eV.", "Up to 8 eV, the mean ε₂ of the transitions between bands has a local peak of 29 at 2.0 eV. It is already over 1 at 0.3 eV, the lowest energy that is looked at, so no onset is given. A clear window, in which it stays under 1 just above the plasmon, is looked for only where the plasmon lies under 5 eV.", "At 633 nm, by axis, ε is 3.8 + 30i across c and −4.6 + 29i along c. Depending on the polarisation, it reflects 58% across c and 63% along c, a contrast of 5 points.", "The absorption of a small sphere of it in water has no strong, clear peak between 0.5 and 5 eV, but rises to 65 μm² per μm³ by 5 eV. The sphere's plasmon needs ε₁ near −3.5 and a small ε₂.", "From 5.04 eV to 5.61 eV, ε₁ is negative for one polarisation and positive for another, and that is the widest of several such stretches. But to count as hyperbolic it has to be larger in size than ε₂ in both, and no such range is 0.05 eV wide. Within that stretch it comes nearest at 5.15 eV, where ε is 0.20 + 6.6i across c and −0.19 + 6.6i along c."]}, "run_times": {"this_property": ["r²SCAN single point with independent-particle optics (8 atoms, 500 k-points, 123 bands, k·p interpolation between the k-points): 2.1 min on 4 vCPUs (AMD EPYC)."]}}